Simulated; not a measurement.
{"formula": "SrMo2O5(SeO3)2", "space_group": "P-1", "property": "infrared spectrum", "method": {"name": "r²SCAN+rVV10, from the harmonic vibrations at Γ and the Born charges, with the response to a field in r²SCAN", "program": "dft", "known_error": "In our tests of r²SCAN on 200 measured infrared and Raman lines of 41 crystals, half of the frequencies were within 1.6% and nine in ten within 7%, soft ones worst, but no intensity was compared with a measurement."}, "notes": ["By symmetry, the optical modes are 48Ag, seen in Raman spectra alone; and 45Au, seen in infrared spectra alone.", "Only a few kinds of bond are examined in naming a mode's motion, so it may also stretch others.", "The lines are at their harmonic, transverse frequencies. Stability away from Γ wasn't calculated. Intensities are areas, averaged over directions and for a mole of the formula as it's written. A relative one has the largest as 100, and is null where symmetry forbids the line. Only the main shares of the kinetic energy are given.", "The remaining notes are on the crystal's structure and ground state.", "The gap in r²SCAN+rVV10 is typically 20 to 30% too narrow, by our tests."], "values": {"infrared_active_lines": 45, "strongest_line_cm-1": 685, "its_intensity_km_per_mol": 3314, "total_intensity_km_per_mol": 14259, "highest_polar_longitudinal_frequency_cm-1": 991, "lines": [{"frequency_cm-1": 71, "symmetry": "Ag", "relative_intensity": null, "raman_active": true, "kinetic_energy": "Sr 54%, O 25%, Se 20%"}, {"frequency_cm-1": 75, "symmetry": "Au", "relative_intensity": 0, "raman_active": false, "kinetic_energy": "Sr 43%, Se 22%, O 20%"}, {"frequency_cm-1": 85, "symmetry": "Au", "relative_intensity": 0, "raman_active": false, "kinetic_energy": "Mo 55%, O 32%"}, {"frequency_cm-1": 91, "symmetry": "Ag", "relative_intensity": null, "raman_active": true, "kinetic_energy": "Mo 50%, O 30%"}, {"frequency_cm-1": 97, "symmetry": "Ag", "relative_intensity": null, "raman_active": true, "kinetic_energy": "Mo 50%, Se 21%, O 20%"}, {"frequency_cm-1": 107, "symmetry": "Au", "relative_intensity": 0, "raman_active": false, "kinetic_energy": "O 51%, Mo 27%"}, {"frequency_cm-1": 109, "symmetry": "Ag", "relative_intensity": null, "raman_active": true, "kinetic_energy": "O 42%, Se 29%, Mo 24%"}, {"frequency_cm-1": 110, "symmetry": "Ag", "relative_intensity": null, "raman_active": true, "kinetic_energy": "O 33%, Se 28%, Mo 23%"}, {"frequency_cm-1": 112, "symmetry": "Ag", "relative_intensity": null, "raman_active": true, "kinetic_energy": "Sr 44%, O 23%, Mo 20%"}, {"frequency_cm-1": 115, "symmetry": "Au", "relative_intensity": 0, "raman_active": false, "kinetic_energy": "Sr 44%, O 27%, Mo 20%"}, {"frequency_cm-1": 120, "symmetry": "Ag", "relative_intensity": null, "raman_active": true, "kinetic_energy": "Se 49%, O 23%, Sr 21%"}, {"frequency_cm-1": 124, "symmetry": "Au", "relative_intensity": 0, "raman_active": false, "kinetic_energy": "O 43%, Sr 23%, Se 20%"}, {"frequency_cm-1": 126, "symmetry": "Ag", "relative_intensity": null, "raman_active": true, "kinetic_energy": "Mo 37%, O 36%, Se 23%"}, {"frequency_cm-1": 126, "symmetry": "Au", "relative_intensity": 1, "raman_active": false, "kinetic_energy": "O 42%, Se 39%"}, {"frequency_cm-1": 134, "symmetry": "Au", "relative_intensity": 0, "raman_active": false, "kinetic_energy": "O 66%, Se 25%"}, {"frequency_cm-1": 138, "symmetry": "Au", "relative_intensity": 2, "raman_active": false, "kinetic_energy": "Se 36%, O 35%, Sr 19%"}, {"frequency_cm-1": 139, "symmetry": "Ag", "relative_intensity": null, "raman_active": true, "kinetic_energy": "O 41%, Mo 28%, Se 24%"}, {"frequency_cm-1": 150, "symmetry": "Ag", "relative_intensity": null, "raman_active": true, "kinetic_energy": "O 46%, Se 24%, Sr 21%"}, {"frequency_cm-1": 152, "symmetry": "Au", "relative_intensity": 8, "raman_active": false, "kinetic_energy": "O 46%, Se 27%, Sr 26%"}, {"frequency_cm-1": 156, "symmetry": "Ag", "relative_intensity": null, "raman_active": true, "kinetic_energy": "O 68%, Se 19%"}, {"frequency_cm-1": 166, "symmetry": "Ag", "relative_intensity": null, "raman_active": true, "kinetic_energy": "O 64%, Sr 22%"}, {"frequency_cm-1": 168, "symmetry": "Au", "relative_intensity": 1, "raman_active": false, "kinetic_energy": "Se 33%, Sr 30%, O 26%"}, {"frequency_cm-1": 174, "symmetry": "Ag", "relative_intensity": null, "raman_active": true, "kinetic_energy": "O 47%, Mo 22%, Se 20%"}, {"frequency_cm-1": 176, "symmetry": "Ag", "relative_intensity": null, "raman_active": true, "kinetic_energy": "O 63%, Se 27%"}, {"frequency_cm-1": 178, "symmetry": "Au", "relative_intensity": 5, "raman_active": false, "kinetic_energy": "O 62%, Se 19%, Mo 15%"}, {"frequency_cm-1": 182, "symmetry": "Ag", "relative_intensity": null, "raman_active": true, "kinetic_energy": "O 61%, Se 18%"}, {"frequency_cm-1": 185, "symmetry": "Au", "relative_intensity": 2, "raman_active": false, "kinetic_energy": "O 62%, Sr 18%, Se 17%"}, {"frequency_cm-1": 187, "symmetry": "Au", "relative_intensity": 0, "raman_active": false, "kinetic_energy": "O 80%"}, {"frequency_cm-1": 190, "symmetry": "Ag", "relative_intensity": null, "raman_active": true, "kinetic_energy": "O 63%, Mo 20%, Se 16%"}, {"frequency_cm-1": 190, "symmetry": "Ag", "relative_intensity": null, "raman_active": true, "kinetic_energy": "O 72%"}, {"frequency_cm-1": 191, "symmetry": "Au", "relative_intensity": 2, "raman_active": false, "kinetic_energy": "O 55%, Se 21%"}, {"frequency_cm-1": 205, "symmetry": "Ag", "relative_intensity": null, "raman_active": true, "kinetic_energy": "O 86%"}, {"frequency_cm-1": 206, "symmetry": "Ag", "relative_intensity": null, "raman_active": true, "kinetic_energy": "O 38%, Sr 31%, Se 18%"}, {"frequency_cm-1": 207, "symmetry": "Au", "relative_intensity": 3, "raman_active": false, "kinetic_energy": "O 75%"}, {"frequency_cm-1": 216, "symmetry": "Au", "relative_intensity": 9, "raman_active": false, "kinetic_energy": "O 74%, Mo 17%"}, {"frequency_cm-1": 225, "symmetry": "Ag", "relative_intensity": null, "raman_active": true, "kinetic_energy": "O 74%"}, {"frequency_cm-1": 239, "symmetry": "Au", "relative_intensity": 29, "raman_active": false, "kinetic_energy": "O 73%, Mo 18%"}, {"frequency_cm-1": 246, "symmetry": "Au", "relative_intensity": 10, "raman_active": false, "kinetic_energy": "O 80%"}, {"frequency_cm-1": 256, "symmetry": "Ag", "relative_intensity": null, "raman_active": true, "kinetic_energy": "O 69%, Mo 16%"}, {"frequency_cm-1": 262, "symmetry": "Au", "relative_intensity": 4, "raman_active": false, "kinetic_energy": "O 77%, Mo 16%"}, {"frequency_cm-1": 262, "symmetry": "Ag", "relative_intensity": null, "raman_active": true, "kinetic_energy": "O 78%"}, {"frequency_cm-1": 265, "symmetry": "Ag", "relative_intensity": null, "raman_active": true, "kinetic_energy": "O 68%, Mo 16%, Se 15%"}, {"frequency_cm-1": 271, "symmetry": "Ag", "relative_intensity": null, "raman_active": true, "kinetic_energy": "O 83%"}, {"frequency_cm-1": 279, "symmetry": "Au", "relative_intensity": 5, "raman_active": false, "kinetic_energy": "O 63%, Se 21%"}, {"frequency_cm-1": 291, "symmetry": "Au", "relative_intensity": 0, "raman_active": false, "kinetic_energy": "O 80%, Mo 17%"}, {"frequency_cm-1": 292, "symmetry": "Ag", "relative_intensity": null, "raman_active": true, "kinetic_energy": "O 68%, Se 21%"}, {"frequency_cm-1": 299, "symmetry": "Au", "relative_intensity": 0, "raman_active": false, "kinetic_energy": "O 75%, Se 19%"}, {"frequency_cm-1": 317, "symmetry": "Ag", "relative_intensity": null, "raman_active": true, "kinetic_energy": "O 78%"}, {"frequency_cm-1": 319, "symmetry": "Au", "relative_intensity": 10, "raman_active": false, "kinetic_energy": "O 87%"}, {"frequency_cm-1": 328, "symmetry": "Ag", "relative_intensity": null, "raman_active": true, "kinetic_energy": "O 83%"}, {"frequency_cm-1": 330, "symmetry": "Au", "relative_intensity": 11, "raman_active": false, "kinetic_energy": "O 85%"}, {"frequency_cm-1": 338, "symmetry": "Au", "relative_intensity": 1, "raman_active": false, "kinetic_energy": "O 90%"}, {"frequency_cm-1": 347, "symmetry": "Ag", "relative_intensity": null, "raman_active": true, "kinetic_energy": "O 84%"}, {"frequency_cm-1": 354, "symmetry": "Ag", "relative_intensity": null, "raman_active": true, "kinetic_energy": "O 89%"}, {"frequency_cm-1": 365, "symmetry": "Ag", "relative_intensity": null, "raman_active": true, "kinetic_energy": "O 96%"}, {"frequency_cm-1": 367, "symmetry": "Au", "relative_intensity": 0, "raman_active": false, "kinetic_energy": "O 80%, Mo 18%"}, {"frequency_cm-1": 377, "symmetry": "Au", "relative_intensity": 0, "raman_active": false, "kinetic_energy": "O 72%, Mo 27%"}, {"frequency_cm-1": 382, "symmetry": "Ag", "relative_intensity": null, "raman_active": true, "kinetic_energy": "O 73%, Mo 22%"}, {"frequency_cm-1": 387, "symmetry": "Au", "relative_intensity": 1, "raman_active": false, "kinetic_energy": "O 79%, Mo 19%"}, {"frequency_cm-1": 389, "symmetry": "Ag", "relative_intensity": null, "raman_active": true, "kinetic_energy": "O 74%, Mo 21%"}, {"frequency_cm-1": 389, "symmetry": "Au", "relative_intensity": 2, "raman_active": false, "kinetic_energy": "O 86%"}, {"frequency_cm-1": 404, "symmetry": "Au", "relative_intensity": 0, "raman_active": false, "kinetic_energy": "O 80%, Mo 16%"}, {"frequency_cm-1": 408, "symmetry": "Ag", "relative_intensity": null, "raman_active": true, "kinetic_energy": "O 76%, Mo 19%"}, {"frequency_cm-1": 464, "symmetry": "Au", "relative_intensity": 4, "raman_active": false, "kinetic_energy": "O 97%"}, {"frequency_cm-1": 468, "symmetry": "Ag", "relative_intensity": null, "raman_active": true, "kinetic_energy": "O 93%"}, {"frequency_cm-1": 473, "symmetry": "Au", "relative_intensity": 3, "raman_active": false, "kinetic_energy": "O 95%"}, {"frequency_cm-1": 480, "symmetry": "Ag", "relative_intensity": null, "raman_active": true, "kinetic_energy": "O 97%"}, {"frequency_cm-1": 533, "symmetry": "Ag", "relative_intensity": null, "raman_active": true, "kinetic_energy": "O 85%"}, {"frequency_cm-1": 535, "symmetry": "Au", "relative_intensity": 5, "raman_active": false, "kinetic_energy": "O 87%"}, {"frequency_cm-1": 550, "symmetry": "Ag", "relative_intensity": null, "raman_active": true, "kinetic_energy": "O 86%"}, {"frequency_cm-1": 563, "symmetry": "Au", "relative_intensity": 10, "raman_active": false, "kinetic_energy": "O 80%"}, {"frequency_cm-1": 574, "symmetry": "Au", "relative_intensity": 68, "raman_active": false, "kinetic_energy": "O 84%, Se 15%", "motion": "stretches Se–O"}, {"frequency_cm-1": 605, "symmetry": "Au", "relative_intensity": 25, "raman_active": false, "kinetic_energy": "O 83%, Se 16%", "motion": "stretches Se–O"}, {"frequency_cm-1": 642, "symmetry": "Ag", "relative_intensity": null, "raman_active": true, "kinetic_energy": "O 88%", "motion": "stretches Se–O"}, {"frequency_cm-1": 643, "symmetry": "Ag", "relative_intensity": null, "raman_active": true, "kinetic_energy": "O 90%", "motion": "stretches Se–O and Mo–O"}, {"frequency_cm-1": 685, "symmetry": "Au", "relative_intensity": 100, "raman_active": false, "kinetic_energy": "O 89%", "motion": "stretches Se–O and Mo–O"}, {"frequency_cm-1": 719, "symmetry": "Au", "relative_intensity": 4, "raman_active": false, "kinetic_energy": "O 88%", "motion": "stretches Se–O"}, {"frequency_cm-1": 725, "symmetry": "Ag", "relative_intensity": null, "raman_active": true, "kinetic_energy": "O 89%", "motion": "stretches Se–O"}, {"frequency_cm-1": 743, "symmetry": "Ag", "relative_intensity": null, "raman_active": true, "kinetic_energy": "O 89%", "motion": "stretches Se–O"}, {"frequency_cm-1": 808, "symmetry": "Au", "relative_intensity": 24, "raman_active": false, "kinetic_energy": "O 88%", "motion": "stretches Mo–O"}, {"frequency_cm-1": 809, "symmetry": "Ag", "relative_intensity": null, "raman_active": true, "kinetic_energy": "O 90%", "motion": "stretches Mo–O"}, {"frequency_cm-1": 858, "symmetry": "Au", "relative_intensity": 10, "raman_active": false, "kinetic_energy": "O 87%", "motion": "stretches Se–O"}, {"frequency_cm-1": 866, "symmetry": "Au", "relative_intensity": 6, "raman_active": false, "kinetic_energy": "O 87%", "motion": "stretches Se–O"}, {"frequency_cm-1": 871, "symmetry": "Ag", "relative_intensity": null, "raman_active": true, "kinetic_energy": "O 86%", "motion": "stretches Se–O"}, {"frequency_cm-1": 875, "symmetry": "Ag", "relative_intensity": null, "raman_active": true, "kinetic_energy": "O 87%", "motion": "stretches Se–O"}, {"frequency_cm-1": 903, "symmetry": "Ag", "relative_intensity": null, "raman_active": true, "kinetic_energy": "O 82%, Mo 17%", "motion": "stretches Mo–O"}, {"frequency_cm-1": 910, "symmetry": "Au", "relative_intensity": 30, "raman_active": false, "kinetic_energy": "O 81%, Mo 18%", "motion": "stretches Mo–O"}, {"frequency_cm-1": 926, "symmetry": "Ag", "relative_intensity": null, "raman_active": true, "kinetic_energy": "O 83%", "motion": "stretches Mo–O"}, {"frequency_cm-1": 938, "symmetry": "Au", "relative_intensity": 18, "raman_active": false, "kinetic_energy": "O 82%, Mo 17%", "motion": "stretches Mo–O"}, {"frequency_cm-1": 950, "symmetry": "Au", "relative_intensity": 7, "raman_active": false, "kinetic_energy": "O 91%", "motion": "stretches Mo–O"}, {"frequency_cm-1": 969, "symmetry": "Ag", "relative_intensity": null, "raman_active": true, "kinetic_energy": "O 90%", "motion": "stretches Mo–O"}, {"frequency_cm-1": 970, "symmetry": "Au", "relative_intensity": 6, "raman_active": false, "kinetic_energy": "O 94%", "motion": "stretches Mo–O"}, {"frequency_cm-1": 987, "symmetry": "Ag", "relative_intensity": null, "raman_active": true, "kinetic_energy": "O 93%", "motion": "stretches Mo–O"}]}, "structure": {"cell": {"a": 7.782, "b": 8.14, "c": 8.801, "alpha": 83.16, "beta": 65.33, "gamma": 66.4}, "sites": [["Sr", "2i", 0.0748, 0.2241, 0.4748], ["Mo", "2i", 0.2232, 0.9664, 0.0503], ["Mo", "2i", 0.2301, 0.3736, 0.8031], ["Se", "2i", 0.256, 0.5508, 0.1455], ["Se", "2i", 0.2687, 0.7699, 0.6843], ["O", "2i", 0.0984, 0.5217, 0.0647], ["O", "2i", 0.1063, 0.9027, 0.8713], ["O", "2i", 0.1199, 0.7809, 0.1948], ["O", "2i", 0.14, 0.6293, 0.7153], ["O", "2i", 0.1703, 0.4846, 0.3384], ["O", "2i", 0.1864, 0.8967, 0.5476], ["O", "2i", 0.2335, 0.1691, 0.9248], ["O", "2i", 0.2598, 0.0296, 0.2091], ["O", "2i", 0.2769, 0.2803, 0.6176], ["O", "2i", 0.4506, 0.802, 0.9293], ["O", "2i", 0.4537, 0.3881, 0.7779]], "relaxed_in": "r²SCAN+rVV10", "starting_structure": "a measured one from the Crystallography Open Database"}, "ground_state": {"method": "r²SCAN+rVV10", "program": "dft", "energy_above_hull_meV_per_atom": 0, "magnetic_order": "none"}, "notes_on_the_results": {"notes": ["The Born charges, as means over directions and each element's atoms, are 2.87 for Sr, 5.53 for Mo, 3.07 for Se and −1.82 for O. A line's dipole needn't follow from the mean Born charges, since their principal values run from 2.05 to 3.80 for Sr, from 3.84 to 8.15 for Mo, from 1.26 to 4.39 for Se and from −7.17 to −0.52 for O."]}, "run_times": {"this_property": ["r²SCAN+rVV10 finite-difference Γ-point phonons with their ground state (32 atoms, 36 k-points): 35 s on one H100 GPU.", "r²SCAN DFPT permittivity and Born charges with their ground state (32 atoms, 36 k-points, further k-points of its own for the field's response): 75 s on 16 vCPUs (Intel Xeon).", "Together these used 20 vCPU-minutes and 35 s of an H100."]}}